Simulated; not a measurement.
{"formula": "KVO3", "space_group": "Pbcm", "property": "relaxed structure and ground state", "method": {"name": "PBE+D3", "program": "dft", "in_general": "The crystal is relaxed with density functional theory in a plane-wave PAW code, using PBE+D3, with spin. That is PBE, a GGA functional, with the D3(BJ) correction for dispersion forces. DFT starts from a learned potential's guess (PET-MAD or PET-OMat) where that lies near the starting structure, and from the starting structure too where the guess goes far. A few collinear magnetic orders are tried wherever a moment survives, and the relaxation keeps the starting symmetry unless such an order lowers it. All this is at 0 K, for perfectly ordered crystals, without zero-point energy, spin–orbit coupling or a Hubbard U."}, "structure": {"cell": {"a": 5.218, "b": 10.656, "c": 5.683}, "sites": [["K", "4d", 0.0588, 0.1051, 0.25], ["V", "4d", 0.4759, 0.8399, 0.25], ["O", "4c", 0.4123, 0.25, 0], ["O", "4d", 0.1588, 0.8515, 0.25], ["O", "4d", 0.3934, 0.4802, 0.25]], "relaxed_in": "PBE+D3", "starting_structure": "a measured one from the Crystallography Open Database", "before_relaxation": {"space_group": "Pbcm", "cell": {"a": 5.176, "b": 10.794, "c": 5.68}, "sites": [["K", "4d", 0.0643, 0.1046, 0.25], ["V", "4d", 0.4765, 0.8383, 0.25], ["O", "4c", 0.4112, 0.25, 0], ["O", "4d", 0.1602, 0.8514, 0.25], ["O", "4d", 0.3893, 0.4759, 0.25]]}}, "values": {"volume_Å3_per_atom": 15.8, "density_g_per_cm3": 2.9, "formation_energy_eV_per_atom": -2.367, "band_gap_eV": 3.02, "least_direct_gap_eV": 3.05, "magnetic_order": "none"}, "measured": ["Measured at an unlisted temperature: a = 5.176 Å, b = 10.794 Å and c = 5.680 Å (Hawthorne and Calvo, Journal of Solid State Chemistry 22, 157, 1977; COD 1527491). The relaxed volume is 0.4% smaller. In the measured cell, the relaxed fractional coordinates put every atom within 0.06 Å of its measured place."], "notes_on_the_results": {"notes": ["Relaxed KVO₃: space group Pbcm, 20 atoms in the primitive cell, 15.80 Å³ per atom, 2.90 g/cm³", "Neighbours: K has 8 O at 2.71 to 3.15 Å [2 more O at 3.46 Å]. V has 4 O (1 at 1.64, 1 at 1.66 and 2 at 1.81 Å) [VO₄ tetrahedron, uneven bonds, angles 103 to 111°]. O1 has 2 V at 1.81 Å (142° apart) and 2 K at 2.79 Å. O2 has 1 V at 1.66 Å and 4 K (1 at 2.75, 1 at 2.86 and 2 at 3.09 Å). O3 has 1 V at 1.64 Å and 2 K at 2.71 and 3.15 Å. The shortest V–V distance is 3.43 Å, K–V 3.49 Å and K–K 3.67 Å.", "Formation energy: −2.367 eV per atom, from bcc K (space group Im-3m), bcc V (space group Im-3m) and O₂ molecules.", "Magnetism: no moments survive from a start with parallel spins.", "Band gap (PBE+D3): 3.02 eV, indirect, from a point near k = (0.5, 0, 0.33) to the zone-boundary point k = (0.5, 0, 0). The least direct gap is 3.05 eV, at the zone-boundary point k = (0.5, 0, 0). Here k is in the reciprocal axes of the conventional cell."]}, "run_times": {"this_calculation": ["PBE+D3 single point, 2 runs (20 atoms): 13 s (36 k-points, spin-polarised) and 15 s (144 k-points) on 4 vCPUs (AMD EPYC).", "PBE+D3 relaxation (20 atoms, 36 k-points, 7 steps): 16 s on 4 vCPUs (AMD EPYC).", "PBE+D3 single point with band energies (20 atoms, 36 k-points, bands at 73 k-points): 9 s on 16 vCPUs (AMD EPYC).", "PBE+D3 single point with band energies (20 atoms, 36 k-points, bands at 11 k-points): 8 s on 4 vCPUs (AMD EPYC).", "s-dftd3, D3 dispersion energies at several volumes (20 atoms): 1 s on 4 vCPUs (AMD EPYC).", "Together these used 5.9 vCPU-minutes."]}}